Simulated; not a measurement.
{"formula": "Y4IrSn3", "space_group": "Pmm2", "property": "electric field gradients and quadrupole couplings", "method": {"name": "r²SCAN", "program": "dft", "known_error": "These runs use's own PAW data, which differ from the ground state's."}, "notes": ["The gradients are for atoms at rest. Vzz is the tensor's principal value of largest size. A coupling is the size of eQVzz/h, for the isotope's tabulated quadrupole moment Q (Stone, IAEA, INDC(NDS)-0833, 2021). A site's number counts its element's sites in the structure's order.", "Spin–orbit coupling is left out, which can move the gradients at and beside Ir and Sn. In our tests it moved some heavy elements' by next to nothing, and Bi's in Bi₂Se₃ by over half."], "caution": "Some of these results are doubtful; see the notes after them.", "values": {"sites": {"Y1": {"Vzz_1e21_V_per_m2": -3.4, "asymmetry": 0.18}, "Y2": {"Vzz_1e21_V_per_m2": -2.3, "asymmetry": 0.51}, "Y3": {"Vzz_1e21_V_per_m2": -0.01}, "Y4": {"Vzz_1e21_V_per_m2": 3.78, "asymmetry": 0.33}, "Ir": {"Vzz_1e21_V_per_m2": 13.3, "asymmetry": 0.36, "Vzz_axis": "along b", "isotope": "191Ir", "quadrupole_coupling_size_MHz": 263, "highest_NQR_line_MHz": 134}, "Sn1": {"Vzz_1e21_V_per_m2": -17.0, "asymmetry": 0.52}, "Sn2": {"Vzz_1e21_V_per_m2": -3.11, "asymmetry": 0.4}, "Sn3": {"Vzz_1e21_V_per_m2": -15.0, "asymmetry": 0.02}}}, "structure": {"cell": {"a": 4.352, "b": 4.297, "c": 11.166}, "sites": [["Y", "1a", 0, 0, 0], ["Y", "1b", 0, 0.5, 0.4544], ["Y", "1c", 0.5, 0, 0.6963], ["Y", "1d", 0.5, 0.5, 0.2026], ["Ir", "1a", 0, 0, 0.2551], ["Sn", "1b", 0, 0.5, 0.742], ["Sn", "1c", 0.5, 0, 0.4165], ["Sn", "1d", 0.5, 0.5, 0.9237]], "relaxed_in": "r²SCAN", "starting_structure": "a guess, made by putting other elements into a known structure and scaling its cell"}, "ground_state": {"method": "r²SCAN", "program": "dft", "energy_above_hull_meV_per_atom": 87, "magnetic_order": "none"}, "notes_on_the_results": {"notes": ["By Löwdin's projections in the DFT code, Ir's d orbitals hold 8.15 electrons, and dxy + dx²−y² − (dxz + dyz)/2 − dz² is −0.10, with z along the axis of Vzz. These counts move charge from anions to cations, so they compare only between sites with like neighbours, and to about 0.03 electron. A positive imbalance makes Vzz more positive, but uneven p orbitals, which aren't counted, often outweigh it.", "The gradient at Ir is less sure than the known error says.", "At Y1, Y2, Y3, Y4, Sn1, Sn2 and Sn3, a coarser mesh of k-points may change the gradient by up to a quarter, or by 0.04 × 10²¹ V/m² where it is small.", "At Y3 the asymmetry comes out as 0.30. Only Vzz is given as a value, and it shows only that the gradient is near zero, since in a metal so small a one may be mostly the k-mesh's noise."]}, "run_times": {"this_property": ["r²SCAN single point with electric field gradients (8 atoms, 1,980 k-points): 1.8 min on 4 vCPUs (Intel Xeon).", "r²SCAN single point with electric field gradients on a coarser k-mesh as a check (8 atoms, 880 k-points): 88 s on 4 vCPUs (Intel Xeon).", "r²SCAN single point (8 atoms, 432 k-points): 49 s on 4 vCPUs (AMD EPYC).", "Together these used 16 vCPU-minutes."]}}